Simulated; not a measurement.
{"formula": "Gd3AmZr4O14", "space_group": "R-3m", "property": "magnetic ordering temperature, exchange couplings and magnons", "method": {"name": "r²SCAN fit to collinear orders' energies, with a classical Monte Carlo", "program": "The DFT code and UppASD 6.0.2", "known_error": "Our tests had too few crystals with such spins to give its error."}, "notes": ["These values belong to the calculated collinear order, which may well not be the real one, and another order would have others.", "The couplings are from the energies of collinear orders, with the relaxed crystal held. 14 runs were made, in cells of up to 44 atoms. The k-meshes have 32 to 64 points.", "The Curie–Weiss temperature is much rougher than an ordering temperature, and can have the wrong sign where couplings compete.", "The model leaves out the spins' dipolar energy, which matters where they order at a few kelvin.", "The remaining notes are on the crystal's structure and ground state.", "Nearly all the compounds of Am from which the hull is built are copies of like elements' compounds, so a missing competing phase is likelier than usual.", "A partly filled 5f shell has several states in r²SCAN, and a calculation can end in one that is up to 0.1 eV per atom above the lowest, with another gap and another ranking of the magnetic orders. In our tests against measurement, r²SCAN bound trivalent americium too weakly, by about 0.8 eV for each Am atom, and tetravalent by 0.4. So it can make americium divalent where it really isn't.", "The ground state's moments on americium are the spins alone, without the orbital moments that spin–orbit coupling brings. In trivalent americium, the usual kind, the orbital moment cancels the spin, so americium may really have no moment.", "r²SCAN puts the filled 5f levels of americium too high and the empty ones too low, so the real gap may be much wider than r²SCAN's, as it was by 1.5 to 2 eV in our tests of three dioxides.", "With spin–orbit coupling a gap in r²SCAN is usually too narrow, so it needn't be nearer the real one than the gap without.", "r²SCAN can choose the wrong magnetic order, or give one to a crystal that really has none."], "caution": "Some of these results are doubtful; see the notes after them.", "values": {"curie_temperature_K": null}, "structure": {"cell": {"a": 7.492, "c": 18.351}, "sites": [["Gd", "9d", 0.5, 0, 0.5], ["Am", "3a", 0, 0, 0], ["Zr", "3b", 0, 0, 0.5], ["Zr", "9e", 0.5, 0, 0], ["O", "6c", 0, 0, 0.1269], ["O", "18h", 0.1413, 0.8587, 0.4456], ["O", "18h", 0.1411, 0.8589, 0.6965]], "relaxed_in": "r²SCAN", "starting_structure": "a guess, made by putting other elements into another crystal's structure, with its cell estimated from like compounds, by learned potentials and a fit to DFT's volumes"}, "ground_state": {"method": "r²SCAN", "program": "dft", "energy_above_hull_meV_per_atom": 15, "magnetic_order": "ferrimagnetic", "kind_of_order_is_decided_in_this_method": false}, "notes_on_the_results": {"notes": ["Because of the f moments of Am, none of the figures below is given as a value.", "They are fitted to E = −Σ J e·e over pairs of unit vectors, so a positive J favours parallel spins. There are 7 couplings, out to 7.5 Å, which take in those of longer bonds. Of the couplings, 4 are too small to tell from none, and taken as none. The fit has no separate term for 4 bonds within that reach, the shortest at 7.49 Å, so their couplings are either missing or taken in by others. The fit misses the energies by 0.01 meV per spin, where those energies span 3.6 meV per spin. The spins are Gd 7.0 and Am 6.0 μB, by the orders' net moments. Spin–orbit coupling is left out, and the functional describes the f moments of Am badly, so what follows may be far from the truth.", "The chief couplings in meV, each with the first atom's number of such neighbours and how their spins lie: Gd–Gd −0.53 (4 at 3.75 Å, parallel), +0.03 (2 at 7.49 Å, parallel); Gd–Am −1.20 (2 at 3.75 Å, opposed).", "All of one atom's couplings add up to: Gd +0.31, Am +7.20 meV. In such a sum each counts as positive where it favours this order. In the model, parallel spins lie 3.6 meV per spin above this order, with the structure held.", "Cooled in UppASD, the model ends in a spiral or canted state, 0.08 meV per spin below this order. That gain is 7.0% of the cooled state's energy. In that state the Gd–Gd pairs at 3.75 Å that are parallel in this order have a mean cosine of +0.34, and the Gd–Am pairs at 3.75 Å that are opposed in this order have a mean cosine of −0.75.", "In a classical Monte Carlo (UppASD) the cooled state orders at 2.9 K, against 13 K in mean field. That state isn't the collinear order that was calculated. The Curie–Weiss temperature is −19 K for these classical spins. In a ferrimagnet the Curie–Weiss temperature describes only the susceptibility far above the transition, and says little about the transition itself.", "With the same couplings, quantum spins that all had one S would have mean-field and Curie–Weiss temperatures (S + 1)/S times as large as these classical ones. But the model's moments differ in size, and if the real spins do too, no such factor holds.", "The remaining notes are on the crystal's structure and ground state.", "The magnetic order is undecided, since the lowest states are too close to rank with confidence.", "The gap depends on the order: in r²SCAN and on the same k-points, another state, with opposed spins and no net moment, has a gap that is 0.05 eV wider."]}, "run_times": {"this_property": ["r²SCAN single point, 2 runs (22 atoms, 4×4×4 k-mesh, spin-polarised): 68 to 69 s each on 4 vCPUs (Intel Xeon).", "r²SCAN single point, 12 runs (spin-polarised): from 44 s (22 atoms, 4×4×4 k-mesh) to 4.0 min (44 atoms, 36 k-points) on 16 vCPUs, summing to 19 min.", "UppASD, classical Heisenberg Monte Carlo temperature scan with the model's ground state (4 spins and 15 couplings per cell, supercells of some thousands of spins): 33 s on 16 vCPUs (Intel Xeon).", "Together these used 5.4 vCPU-hours."]}}